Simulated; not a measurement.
{"formula": "FeC6H2O4N2·2H2O", "space_group": "P-1", "property": "altermagnetism and spin splitting", "method": {"name": "r²SCAN+rVV10", "program": "dft", "known_error": "Its classing of a given order agreed with a second analysis for all 137 antiferromagnets in our tests, so it is as sure as the calculated order and structure."}, "notes": ["The remaining notes are on the crystal's structure and ground state.", "Without a U, the gap in r²SCAN+rVV10 of a compound with moments on an open d shell can be several times too narrow.", "r²SCAN+rVV10 can choose the wrong magnetic order, or give one to a crystal that really has none."], "structure": {"cell": {"a": 4.98, "b": 6.353, "c": 6.96, "alpha": 99.25, "beta": 103.41, "gamma": 111.9}, "sites": [["Fe", "1a", 0, 0, 0], ["C", "2i", 0.0964, 0.875, 0.3841], ["C", "2i", 0.1072, 0.8574, 0.5809], ["C", "2i", 0.2172, 0.7448, 0.2549], ["O", "2i", 0.1936, 0.7762, 0.0751], ["O", "2i", 0.3356, 0.6231, 0.328], ["O", "2i", 0.4326, 0.2899, 0.125], ["N", "2i", 0.0126, 0.9833, 0.6994], ["H", "2i", 0.2004, 0.7451, 0.6443], ["H", "2i", 0.4207, 0.6856, 0.9508], ["H", "2i", 0.4298, 0.4375, 0.1955]], "relaxed_in": "r²SCAN+rVV10", "starting_structure": "a measured one from the Crystallography Open Database"}, "values": {"is_altermagnet": false, "largest_spin_moment_within_a_sphere_μB": 3.64}, "ground_state": {"method": "r²SCAN+rVV10", "program": "dft", "energy_above_hull_meV_per_atom": 147, "magnetic_order": "antiferromagnetic"}, "notes_on_the_results": {"notes": ["In the calculated order, spins are opposed in all of the Fe–Fe pairs at 4.98 Å and in all at 6.35 Å. The real crystal's pattern can be another.", "It isn't an altermagnet, since a translation takes one spin's atoms to the other's, which makes the two spins' bands the same at every k-point. None of the orders that were searched is one.", "The remaining notes are on the crystal's structure and ground state.", "Its volume ends 8% smaller than in the measured structure from which it began. The calculation leaves out thermal and zero-point expansion."]}}